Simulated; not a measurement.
{"formula": "FeI3Cl4", "space_group": "Imm2", "property": "effective masses", "method": {"name": "r²SCAN+U+rVV10 without spin–orbit coupling or phonons, as the bare bands' conductivity masses, averaged over each edge's carriers at 300 K", "program": "The DFT code and BoltzTraP2 26.3.1", "known_error": "We have no test on magnets or on crystals of molecules or on bands as narrow as its holes', whose masses depend strongly on the functional and the U, and whose real carriers often hop as small polarons."}, "notes": ["A carrier's mass is the harmonic mean over directions.", "The distance to the next band is the least at one k-point, among the states within 0.1 eV of the edge.", "Spin–orbit coupling on its heavy atoms can change the masses markedly.", "The moments are held in their order, which a real crystal may have lost at 300 K. Another order, even of nearly the same energy, can halve or double a heavy mass.", "These masses can depend strongly on the U, and with the same U two codes differed by a quarter in one of our tests. Real carriers in such a crystal may hop as small polarons, which are left out.", "The remaining notes are on the crystal's structure and ground state.", "In our tests on five chlorides and bromides, the gap in r²SCAN with a U was up to 1.5 eV too narrow.", "r²SCAN+U+rVV10 can choose the wrong magnetic order, or give one to a crystal that really has none."], "values": {"electron_mass_mₑ": 2.1, "electron_masses_by_direction_mₑ": {"along b": 0.91, "along c": 4.0, "along a": 15}, "electron_density_of_states_mass_mₑ": 3.1, "effective_density_of_conduction_states_at_300_K_per_cm3": 1.4e+20, "distance_to_the_next_conduction_band_of_its_spin_eV": 0.19, "hole_mass_mₑ": 4.2, "hole_masses_by_direction_mₑ": {"along a": 3.1, "along b": 4.7, "along c": 5.8}, "hole_density_of_states_mass_mₑ": 3.5, "effective_density_of_valence_states_at_300_K_per_cm3": 1.6e+20, "distance_to_the_next_valence_band_of_its_spin_eV": 0.01}, "structure": {"cell": {"a": 8.727, "b": 10.801, "c": 6.164}, "sites": [["Fe", "2a", 0, 0, 0], ["I", "2b", 0, 0.5, 0.1055], ["I", "4d", 0, 0.31, 0.3979], ["Cl", "4c", 0.2024, 0, 0.2063], ["Cl", "4d", 0, 0.1715, 0.7957]], "relaxed_in": "r²SCAN+U+rVV10 (U = 2.5 eV on Fe)", "starting_structure": "a calculated one from the Alexandria database"}, "ground_state": {"method": "r²SCAN+U+rVV10", "program": "dft", "energy_above_hull_meV_per_atom": 113, "magnetic_order": "antiferromagnetic"}, "notes_on_the_results": {"notes": ["The magnetic cell is twice as large as the crystal's primitive cell. That folds the bands, so the next band can be the same one, brought from another wavevector."]}, "run_times": {"this_property": ["r²SCAN+U+rVV10 single point with band energies, 5 runs (16 atoms, 72 k-points, spin-polarised): from 18 s (bands at 24 k-points) to 3.0 min (bands at 320 k-points) on 16 vCPUs, summing to 8.3 min.", "BoltzTraP2, band interpolation and Boltzmann transport (16 atoms, 14 bands, 391 irreducible k-points): 4 s on 4 vCPUs (Intel Xeon).", "Together these used 2.2 vCPU-hours."]}}